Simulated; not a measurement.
{"material": "amorphous SiO₂/largely crystalline HfO₂ with an oxide layer of Ho, at 10.9×10¹⁴ cations/cm²", "family": "thinner and thicker dipole layers between amorphous silica and largely crystalline hafnia", "design": {"dopant": "Ho", "codopant": null, "share": 50, "cations": 12}, "added_cations_1e14_per_cm2": {"Ho": 10.88}, "method": "Learned potentials made this structure. NEP89 quenched the two films, and PET-MAD relaxed them, and then, with every mass set to 25 u, melted the middle of the stack at 5000 K, held it at 3200 K for 4.5 ps, cooled it to 1400 K in 9 ps and then to 100 K, and relaxed it. r²SCAN in our DFT code at 500 eV (PAW, Γ point, dipole correction) then relaxed it for up to 12 steps, towards 0.12 eV/Å. Atoms tagged 0 stayed where the potentials put them, and those tagged 2 moved as one body. The undoped stacks' and crystalline oxides' values were calculated beforehand in our DFT code, with the same PAW files. A threshold shift is the vacuum step of a blank, which is the same stack with a layer of HfO₂, less this stack's. The learned potential is poor for open 4f shells, so it melted Y in place of Ho, and only the DFT relaxation tells the two apart. There Ho is trivalent, with its 4f electrons held in the core, so their levels are left out of the gap. The blank's layer has as many cations as this one. What HSE06 adds to the blank is taken from a blank with eight. No cell was tested for whether bonds still join the silica to the hafnia.", "check_against_measurements": "At this dose the method failed its check. With La, Al and Y, mean shifts from the blank were 0.37 V off, where predicting no shift gives 0.29, though the three came out in the measured order. From the stack with no layer, which wasn't the check's zero, they were 0.20 V off. The measured values were interpolated or scaled from other doses, and the other elements and quantities are unchecked at this one. No measured shift was compared for Ho.", "limits": "There is no silicon channel, gate metal or fixed charge, and the layer was put at the interface by hand. The potentials have no explicit long-range electrostatics. PET-MAD's energies favour large dipoles more than r²SCAN's do, so it probably exaggerates differences between layers. The slab's free faces can set its gap. The melt's height is fixed by an assumed volume for each oxide, which the added thickness mostly repeats.", "note": "This is one small glass. Its step scatters from glass to glass by 0.6 to 1.2 V, depending on the layer, so only the mean of many is a prediction. A state's shares are as our DFT code divides it among the atoms, and another division would give other shares.", "caution": "Some of these results are doubtful; see the notes after them.", "zero_of_the_shifts": "The blank only adds HfO₂ to HfO₂, which should shift nothing, yet its vacuum step lies 0.41 ± 0.05 V from that of the stack with no layer, for an unknown cause. So the zero of these shifts is unsure by about that much, and those from the blank were mostly more negative than the measured ones.", "threshold_shift_of_all_cells_V": {"mean": -0.715, "standard_error": 0.075, "cells": 128, "mean_from_the_stack_with_no_layer": -0.305}, "r2SCAN": {"vacuum_step_hafnia_less_silica_eV": -0.901, "slab_gap_eV": 4.2, "highest_filled_state_shares": {"Si": 0.0, "O": 0.95, "Hf": 0.04, "Ho": 0.0}, "lowest_empty_state_shares": {"Si": 0.04, "O": 0.61, "Hf": 0.1, "Ho": 0.24}, "threshold_shift_V": -0.951, "largest_force_left_eV_per_angstrom": 0.103, "dopants": {"Ho": {"effective_coordination_number": 4.92, "oxygen_bond_angstrom": 2.237, "share_of_its_oxygens_on_Si": 0.53, "share_of_its_oxygens_on_Hf": 0.42}}, "Si_O_Si_bridges": 39, "oxygens_on_one_Si": 18, "O_O_bonds": 0}, "structure_from_the_learned_potentials": {"cell_angstrom": [10.5, 10.5, 30.0], "elements": "Si O O O O O O Si O Si O O Si O Si Si O O O O O O O Si O Si Si Si O Si O O Si O Si O O O Si Si O O O O O O Si Si O O O O O O Si Si O O O O O Si Si O O O O Si O Si O Si Hf O O Hf O O Hf Hf Hf O O Hf O O Hf O O O O O O Hf Hf O O Hf O O O O O O O O Hf O O Hf O O Hf Hf O O Hf O O O O O O Hf O Hf O O O Hf O O O Hf Hf Hf Hf O O O O O Hf Hf O O O O O O O O Ho O Ho Ho Ho O Ho Ho Ho O O Ho Ho Ho O Ho O Ho O O O O", "tags": "111010101010111010011001010101100011111010010110000111001101001101000001211112221112221121212212111211121112221221221211222121111212212121212222111111111111111111111111111111", "positions_angstrom": [[5.947, 3.742, 16.011], [2.647, 10.285, 11.125], [1.758, 6.434, 14.018], [4.388, 4.452, 5.89], [3.862, 6.197, 12.486], [7.135, 4.186, 5.823], [8.388, 2.402, 12.115], [8.097, 5.47, 6.199], [7.955, 9.393, 11.007], [2.338, 1.19, 5.635], [6.323, 1.388, 9.603], [5.652, 2.505, 7.268], [5.489, 7.234, 9.431], [8.155, 5.004, 12.556], [0.922, 3.587, 15.365], [0.326, 8.301, 8.26], [9.513, 7.322, 11.681], [5.387, 7.601, 7.868], [7.51, 8.94, 6.801], [5.511, 8.58, 10.33], [5.186, 4.323, 11.49], [2.685, 3.723, 7.602], [7.8, 0.941, 7.392], [1.175, 3.494, 10.733], [9.202, 10.196, 5.246], [6.466, 9.069, 11.561], [0.176, 9.542, 5.577], [3.909, 5.24, 11.098], [9.549, 5.746, 5.498], [2.897, 1.374, 11.141], [1.761, 2.324, 19.172], [5.148, 8.707, 5.606], [6.307, 1.23, 8.039], [0.181, 9.492, 7.191], [1.588, 9.113, 10.822], [1.977, 7.866, 11.78], [9.507, 8.256, 9.19], [4.239, 6.28, 9.893], [7.367, 5.128, 8.95], [5.132, 10.328, 5.862], [4.016, 0.28, 15.188], [1.743, 5.409, 5.662], [5.978, 4.854, 8.104], [2.445, 4.534, 10.876], [0.517, 6.892, 7.469], [3.235, 1.823, 9.577], [2.754, 7.307, 13.08], [0.481, 6.482, 5.895], [0.49, 7.967, 5.11], [2.345, 2.781, 5.177], [3.814, 0.568, 5.317], [6.92, 6.473, 9.759], [1.583, 8.609, 9.274], [10.323, 4.18, 11.345], [2.765, 4.144, 6.032], [6.256, 7.944, 6.537], [7.903, 4.047, 10.065], [5.926, 10.409, 12.303], [8.501, 5.274, 7.774], [4.024, 1.816, 12.206], [6.557, 0.323, 5.2], [7.849, 10.387, 6.13], [9.338, 8.595, 10.778], [0.08, 9.651, 11.173], [1.267, 0.123, 5.005], [0.974, 2.925, 9.222], [5.297, 0.058, 7.488], [2.272, 2.344, 8.348], [1.971, 1.234, 7.218], [5.749, 4.013, 6.714], [7.004, 6.656, 5.919], [8.686, 3.885, 11.519], [9.939, 2.136, 24.56], [1.579, 0.372, 17.59], [6.859, 0.394, 21.354], [1.031, 5.624, 20.822], [2.547, 7.761, 16.946], [3.541, 3.885, 24.986], [2.098, 7.384, 23.465], [4.689, 5.633, 24.553], [0.679, 2.353, 20.877], [7.133, 3.777, 21.365], [4.726, 6.511, 17.814], [9.937, 5.635, 24.568], [5.939, 5.634, 22.968], [5.981, 0.383, 24.934], [10.354, 1.526, 17.762], [2.3, 5.732, 19.224], [8.789, 7.386, 24.995], [1.899, 8.985, 19.391], [8.792, 0.392, 24.994], [4.73, 7.263, 20.484], [8.79, 3.884, 24.99], [4.687, 9.131, 24.558], [0.602, 8.92, 20.857], [0.688, 9.129, 22.983], [4.388, 4.042, 16.554], [8.4, 3.575, 19.63], [4.322, 9.43, 18.883], [0.732, 3.887, 24.933], [7.185, 7.469, 21.31], [7.477, 5.529, 19.441], [6.862, 9.13, 19.19], [3.216, 9.132, 23.171], [8.381, 7.252, 17.586], [4.799, 4.071, 20.32], [3.312, 7.569, 18.945], [8.468, 2.137, 23.171], [0.732, 0.385, 24.933], [7.354, 7.386, 23.461], [1.556, 0.407, 21.145], [3.54, 7.383, 24.985], [9.939, 9.135, 24.57], [5.988, 5.617, 20.828], [8.467, 9.138, 23.184], [3.213, 5.634, 23.169], [8.348, 7.766, 19.617], [0.695, 2.134, 22.977], [4.329, 0.374, 21.024], [9.447, 9.376, 19.978], [0.687, 5.638, 22.981], [3.219, 2.132, 23.176], [5.981, 3.89, 24.933], [5.663, 2.03, 20.784], [3.541, 0.382, 24.989], [5.639, 9.253, 20.78], [10.136, 4.341, 14.693], [2.01, 3.866, 21.375], [9.666, 1.784, 19.717], [7.355, 0.387, 23.466], [1.937, 7.363, 21.416], [8.466, 5.637, 23.18], [5.98, 7.38, 24.929], [6.349, 6.942, 16.831], [7.352, 3.887, 23.461], [2.924, 0.381, 19.385], [4.687, 2.134, 24.565], [10.045, 4.138, 20.698], [5.941, 2.14, 22.983], [6.542, 8.92, 16.32], [0.731, 7.386, 24.943], [5.942, 9.13, 22.976], [2.103, 3.883, 23.46], [2.104, 0.383, 23.462], [6.99, 2.152, 19.256], [7.033, 4.92, 16.438], [5.715, 3.799, 14.352], [2.193, 3.303, 14.426], [3.438, 8.401, 14.031], [0.242, 2.132, 15.774], [1.516, 2.15, 11.608], [10.126, 6.981, 20.318], [6.618, 0.534, 17.765], [7.984, 10.354, 14.399], [4.016, 2.272, 14.439], [8.882, 9.004, 15.856], [2.198, 9.648, 15.839], [6.256, 2.199, 16.33], [3.408, 3.759, 18.677], [3.16, 6.009, 15.888], [5.559, 9.319, 14.352], [9.35, 3.511, 17.818], [0.229, 9.881, 14.878], [6.182, 2.038, 11.514], [9.61, 0.988, 13.913], [6.145, 5.729, 13.175], [8.849, 0.346, 17.274], [10.071, 6.132, 13.315], [5.378, 6.69, 15.101], [9.315, 5.345, 16.596], [6.4, 7.921, 12.725], [1.392, 4.605, 16.572], [9.053, 6.933, 15.02], [4.412, 1.751, 18.912]]}, "structure_after_r2SCAN": {"cell_angstrom": [10.5, 10.5, 30.0], "elements": "Si O O O O O O Si O Si O O Si O Si Si O O O O O O O Si O Si Si Si O Si O O Si O Si O O O Si Si O O O O O O Si Si O O O O O O Si Si O O O O O Si Si O O O O Si O Si O Si Hf O O Hf O O Hf Hf Hf O O Hf O O Hf O O O O O O Hf Hf O O Hf O O O O O O O O Hf O O Hf O O Hf Hf O O Hf O O O O O O Hf O Hf O O O Hf O O O Hf Hf Hf Hf O O O O O Hf Hf O O O O O O O O Ho O Ho Ho Ho O Ho Ho Ho O O Ho Ho Ho O Ho O Ho O O O O", "tags": "111010101010111010011001010101100011111010010110000111001101001101000001211112221112221121212212111211121112221221221211222121111212212121212222111111111111111111111111111111", "positions_angstrom": [[5.914, 3.499, 15.647], [2.581, 10.214, 11.18], [1.747, 6.283, 13.862], [4.388, 4.452, 5.89], [3.855, 6.102, 12.348], [7.135, 4.186, 5.823], [8.413, 2.268, 11.962], [8.097, 5.47, 6.199], [7.888, 9.379, 10.923], [2.338, 1.19, 5.635], [6.311, 1.4, 9.605], [5.652, 2.505, 7.268], [5.452, 7.19, 9.408], [8.142, 4.861, 12.486], [0.891, 3.35, 15.069], [0.326, 8.301, 8.26], [9.391, 7.236, 11.553], [5.387, 7.601, 7.868], [7.51, 8.94, 6.801], [5.426, 8.557, 10.264], [5.203, 4.257, 11.323], [2.685, 3.723, 7.602], [7.8, 0.941, 7.392], [1.155, 3.427, 10.683], [9.202, 10.196, 5.246], [6.402, 9.035, 11.476], [0.176, 9.542, 5.577], [3.906, 5.147, 10.975], [9.549, 5.746, 5.498], [2.857, 1.302, 11.1], [1.36, 2.062, 18.701], [5.148, 8.707, 5.606], [6.307, 1.23, 8.039], [0.181, 9.492, 7.191], [1.517, 9.064, 10.83], [1.859, 7.721, 11.664], [9.482, 8.277, 9.142], [4.193, 6.222, 9.791], [7.365, 5.117, 8.946], [5.132, 10.328, 5.862], [3.869, 0.12, 15.013], [1.743, 5.409, 5.662], [5.978, 4.854, 8.104], [2.439, 4.439, 10.796], [0.517, 6.892, 7.469], [3.211, 1.757, 9.552], [2.714, 7.166, 12.92], [0.481, 6.482, 5.895], [0.49, 7.967, 5.11], [2.345, 2.781, 5.177], [3.814, 0.568, 5.317], [6.889, 6.446, 9.77], [1.555, 8.649, 9.267], [10.316, 4.129, 11.299], [2.765, 4.144, 6.032], [6.256, 7.944, 6.537], [7.92, 3.999, 9.995], [5.834, 10.368, 12.205], [8.501, 5.274, 7.774], [3.985, 1.77, 12.13], [6.557, 0.323, 5.2], [7.849, 10.387, 6.13], [9.25, 8.552, 10.724], [-0.003, 9.6, 11.222], [1.267, 0.123, 5.005], [0.94, 2.891, 9.167], [5.297, 0.058, 7.488], [2.272, 2.344, 8.348], [1.971, 1.234, 7.218], [5.749, 4.013, 6.714], [7.004, 6.656, 5.919], [8.685, 3.771, 11.436], [9.613, 1.843, 24.067], [1.408, 0.165, 17.13], [6.539, 0.097, 20.814], [0.711, 5.326, 20.356], [2.363, 7.468, 16.591], [3.215, 3.592, 24.494], [1.772, 7.091, 22.972], [4.363, 5.34, 24.06], [0.306, 2.08, 20.414], [6.838, 3.522, 20.861], [4.478, 6.246, 17.512], [9.611, 5.342, 24.075], [5.613, 5.341, 22.475], [5.655, 0.09, 24.441], [10.211, 1.37, 17.298], [1.991, 5.426, 18.791], [8.463, 7.094, 24.502], [1.504, 8.725, 18.866], [8.466, 0.099, 24.502], [4.407, 6.987, 20.123], [8.464, 3.591, 24.497], [4.361, 8.838, 24.065], [0.281, 8.642, 20.381], [0.362, 8.836, 22.49], [4.339, 3.718, 16.172], [8.082, 3.307, 19.136], [3.967, 9.116, 18.567], [0.406, 3.594, 24.44], [6.892, 7.147, 20.849], [7.126, 5.282, 18.891], [6.506, 8.725, 18.652], [2.89, 8.839, 22.678], [8.218, 7.068, 17.189], [4.466, 3.796, 19.873], [2.951, 7.271, 18.621], [8.142, 1.844, 22.678], [0.406, 0.092, 24.44], [7.028, 7.093, 22.968], [1.228, 0.127, 20.663], [3.214, 7.09, 24.492], [9.613, 8.842, 24.077], [5.654, 5.337, 20.332], [8.141, 8.845, 22.691], [2.887, 5.341, 22.676], [8.067, 7.496, 19.221], [0.369, 1.842, 22.484], [4.005, 0.115, 20.613], [9.056, 9.132, 19.682], [0.361, 5.345, 22.488], [2.893, 1.84, 22.683], [5.655, 3.597, 24.44], [5.311, 1.77, 20.292], [3.215, 0.089, 24.496], [5.3, 8.988, 20.308], [10.204, 4.346, 14.578], [1.674, 3.559, 20.883], [9.318, 1.533, 19.218], [7.029, 0.094, 22.974], [1.65, 7.084, 20.898], [8.14, 5.344, 22.687], [5.654, 7.087, 24.436], [6.148, 6.811, 16.63], [7.026, 3.594, 22.968], [2.604, 0.102, 18.969], [4.361, 1.841, 24.072], [9.699, 3.873, 20.24], [5.615, 1.847, 22.49], [6.437, 8.76, 15.968], [0.405, 7.093, 24.45], [5.616, 8.837, 22.483], [1.777, 3.59, 22.967], [1.778, 0.09, 22.969], [6.662, 1.904, 18.776], [6.884, 4.765, 16.066], [5.689, 3.565, 13.992], [2.107, 3.152, 14.036], [3.369, 8.332, 13.779], [0.1, 1.901, 15.274], [1.445, 2.046, 11.516], [9.863, 6.711, 19.775], [6.661, 0.246, 17.335], [8.01, 10.147, 13.996], [3.904, 2.122, 14.337], [8.783, 8.784, 15.43], [2.086, 9.361, 15.515], [6.262, 1.959, 15.947], [3.038, 3.466, 18.214], [3.112, 5.707, 15.646], [5.374, 9.234, 14.139], [9.152, 3.302, 17.358], [0.181, 9.538, 14.491], [6.142, 2.017, 11.54], [9.673, 0.615, 13.383], [6.147, 5.644, 13.036], [8.767, 0.064, 16.878], [10.084, 6.014, 13.105], [5.203, 6.496, 14.894], [9.042, 5.185, 16.252], [6.33, 7.848, 12.594], [1.572, 4.046, 16.396], [8.866, 6.732, 14.652], [4.021, 1.521, 18.533]]}, "notes_on_the_results": {"known_limit": "Where our DFT code holds a lanthanide's 4f shell in the core, it uses pslibrary's PAW files with an added f projector. That projector was set by agreement with VASP, so a repeat in VASP isn't wholly independent. "}, "run_times": ["melt and quench of 2 cells with the learned potential PET-MAD, 64 runs (174 atoms): 2,765 to 5,926 s each on 4 vCPUs (AMD EPYC, Intel Xeon).", "r²SCAN relaxation in our DFT code, 128 runs (174 atoms): 174 to 1,104 s each on 16 vCPUs (AMD EPYC, Intel Xeon).", "HSE06 single point in our DFT code, 4 runs (174 atoms): 585 to 1,023 s each on 16 vCPUs (AMD EPYC, Intel Xeon)."]}